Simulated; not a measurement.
{"formula": "Sr2Pd3PtAs4", "space_group": "P-4m2", "property": "relaxed structure and formation energy", "method": {"name": "r²SCAN", "program": "dft", "known_error": "On compounds other than oxides and halides in our tests, it missed measured formation enthalpies by 0.06 eV per atom and volumes by 1.6% on average. Its competing phases and elements may have used any of our builds. Put on one zero, their energies agreed within 0.13 meV per atom in nine of ten, but about one magnetic run in fifty ended in another state."}, "notes": ["A learned potential took the relaxation's first steps, and DFT finished it. No distortion of lower symmetry was looked for, except any that an order of spins or orbitals brings, so the crystal may be unstable against one.", "The values with spin–orbit coupling rest on a further run, with no atom moved. All the others leave it out.", "The hull is built from a list of measured and predicted phases of these elements, in the same method. Most of those were relaxed by a learned potential and then loosely by DFT, which in a few left the potential's cell as it was.", "In our tests the cohesive energies of 22 transition metals missed by 0.4 eV per atom on average, and a compound carries its elements' errors in proportion.", "The states at the Fermi level are averaged over about 0.1 eV.", "A label such as Pd1 counts that element's sites, in the structure's order.", "The formation energy is relative to fcc Sr (ferromagnetic in r²SCAN, unlike the real metal; the moments lower that metal by about 8 meV per Sr atom), fcc Pd (ferromagnetic in r²SCAN, unlike the real metal; the moments lower that metal by about 10 meV per Pd atom), fcc Pt and black As (not its usual form).", "Our list of phases has no other structure of this formula, so none was compared."], "structure": {"cell": {"a": 4.479, "c": 9.974}, "sites": [["Sr", "2g", 0, 0.5, 0.252], ["Pd", "1a", 0, 0, 0], ["Pd", "2g", 0, 0.5, 0.6204], ["Pt", "1b", 0.5, 0.5, 0], ["As", "1c", 0.5, 0.5, 0.5], ["As", "1d", 0, 0, 0.5], ["As", "2g", 0, 0.5, 0.8725]], "relaxed_in": "r²SCAN", "before_relaxation": {"source": "a calculated one from the Alexandria database", "space_group": "P-4m2", "cell": {"a": 4.504, "c": 10.082}, "sites": [["Sr", "2g", 0, 0.5, 0.2507], ["Pd", "1a", 0, 0, 0], ["Pd", "2g", 0, 0.5, 0.6222], ["Pt", "1b", 0.5, 0.5, 0], ["As", "1c", 0.5, 0.5, 0.5], ["As", "1d", 0, 0, 0.5], ["As", "2g", 0, 0.5, 0.8719]]}}, "values": {"formation_energy_eV_per_atom": -0.824, "energy_above_hull_meV_per_atom": 60, "cohesive_energy_eV_per_atom": 4.13, "band_gap_eV": 0.0, "states_at_fermi_level_per_eV_per_atom": 0.48, "unenhanced_sommerfeld_coefficient_mJ_per_K2_per_mol_of_atoms": 1.14, "density_g_per_cm3": 8.21, "volume_Å3_per_atom": 20.01, "magnetic_order": "none", "formation_energy_with_spin_orbit_eV_per_atom": -0.816, "band_gap_with_spin_orbit_eV": 0.0, "states_at_fermi_level_with_spin_orbit_per_eV_per_atom": 0.48, "dimensions_of_bonding": 3, "is_polar": false, "nearest_neighbours_Å": {"Pd–As": 2.51, "Pt–As": 2.58, "Sr–As": 3.34}, "neighbours": {"Sr": "8 As (4 at 3.34 and 4 at 3.40 Å), 6 Pd (2 at 3.37 and 4 at 3.41 Å) and 2 Pt at 3.37 Å [1 more As at 3.78 Å]", "Pd1": "4 As at 2.58 Å and 4 Pt at 3.17 Å [PdAs₄ tetrahedron, angles 104 to 121°]", "Pd2": "5 As (1 at 2.51 and 4 at 2.54 Å) [distorted PdAs₅ square pyramid]", "Pt": "4 As at 2.58 Å and 4 Pd at 3.17 Å [PtAs₄ tetrahedron, angles 104 to 121°]", "As1 and As2": "4 Pd at 2.54 Å and 4 Sr at 3.34 Å", "As3": "3 Pd (1 at 2.51 and 2 at 2.58 Å), 2 Pt at 2.58 Å and 4 Sr at 3.40 Å"}, "shortest_distances_of_other_pairs_Å": {"Pd–Pd": 3.98}, "lowest_mixture_of_other_formulas": [{"formula": "Sr2Pd4As3", "space_group": "I-4m2", "share_of_atoms": 0.45, "formation_energy_eV_per_atom": -0.89, "structure_is_from": "our own calculations"}, {"formula": "Sr3Pd4As4", "space_group": "Pmmm", "share_of_atoms": 0.275, "formation_energy_eV_per_atom": -0.991, "structure_is_from": "OQMD"}, {"formula": "SrPt4As6", "space_group": "C2/c", "share_of_atoms": 0.275, "formation_energy_eV_per_atom": -0.769, "structure_is_from": "the Materials Project"}], "energy_above_that_mixture_meV_per_atom": 60}, "notes_on_the_results": {"notes": ["Through its 8 As, Sr shares faces with 4 Sr and 5 Pd, edges with 4 Sr, 2 Pd and 2 Pt, and corners with 4 Sr, 8 Pd and 4 Pt. Through its 4 As, Pd1 shares edges with 4 Sr and 4 Pt, and corners with 8 Sr and 8 Pd (Pd–As–Pd 120 to 121°). Through its 5 As, Pd2 shares faces with 5 Sr, edges with 4 Pd, and corners with 4 Sr, 6 Pd (Pd–As–Pd 120 to 124°) and 2 Pt. Through its 4 As, Pt shares edges with 4 Sr and 4 Pd, and corners with 8 Sr, 4 Pd and 4 Pt (Pt–As–Pt 121°).", "No lower state came from starting with parallel spins."]}, "run_times": {"relaxation_and_ground_state": ["The learned potential PET-MAD, first guess at the structure, which DFT may not use (10 atoms): 11 s on 4 vCPUs (Intel Xeon).", "r²SCAN single point, 5 runs (10 atoms): from 11 s (192 k-points, light settings) to 23 s (192 k-points, spin-polarised, light settings) on 4 vCPUs (AMD EPYC), summing to 88 s.", "r²SCAN relaxation (10 atoms, 196 k-points, 5 steps): 13 s on 16 vCPUs (AMD EPYC).", "r²SCAN single point with band energies (10 atoms, 216 k-points, bands at 115 k-points): 16 s on 16 vCPUs (AMD EPYC).", "r²SCAN single point with density of states (10 atoms, 147 k-points, 1,176-point k-mesh for the density of states): 20 s on 16 vCPUs (AMD EPYC).", "r²SCAN+SOC single point with density of states (10 atoms, 147 k-points, 1,176-point k-mesh for the density of states): 49 s on 16 vCPUs (AMD EPYC).", "Together these used 33 vCPU-minutes."]}}